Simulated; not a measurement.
{"formula": "GaAlSe3", "space_group": "Cmc2_1", "property": "dielectric response", "method": {"name": "r²SCAN perturbation theory for the field, and r²SCAN+rVV10 finite displacements for the vibrations, at 0 K", "program": "dft", "known_error": "In our tests against measurements, in r²SCAN, electronic permittivities of main-group and closed-shell compounds were typically 4% too high (65 crystals), and static ones under 20 were 4% off (85, mostly measured at room temperature)."}, "notes": ["The indices and the reflectance, at normal incidence, hold well below the gap and above the vibrations, and the polarisability is by Clausius and Mossotti's relation. A single permittivity is a mean over directions, and the single index and the reflectance follow from the mean electronic permittivity. The principal indices are listed lowest first, and the birefringence is their spread.", "Tensors have x along a and y in the plane of a and b, and a Born tensor is that of the atom at its site's listed position, with a row for each direction of the field. An element's sites are numbered in the structure's order.", "The listed frequencies are harmonic, at Γ and transverse, with each degenerate set given once. Stability away from Γ wasn't calculated.", "The static permittivity is for a cell that keeps its shape, so it leaves out any part from a piezoelectric strain.", "The remaining notes are on the crystal's structure and ground state.", "The gap in r²SCAN+rVV10 is typically 20 to 30% too narrow, by our tests."], "structure": {"cell": {"a": 3.782, "b": 19.548, "c": 6.189}, "sites": [["Ga", "4a", 0, 0.1206, 0], ["Al", "4a", 0, 0.3308, 0.0625], ["Se", "4a", 0, 0.1083, 0.3783], ["Se", "4a", 0, 0.2276, 0.7962], ["Se", "4a", 0, 0.4335, 0.3305]], "relaxed_in": "r²SCAN+rVV10", "starting_structure": "a calculated one from the Alexandria database"}, "values": {"static_permittivity": 10.9, "electronic_permittivity": 6.8, "ionic_permittivity": 4.07, "refractive_index": 2.61, "principal_refractive_indices": [2.346, 2.673, 2.786], "birefringence": 0.44, "reflectance_below_the_gap": 0.199, "electronic_polarisability_Å3_per_formula_unit": 18.0, "static_permittivity_tensor": [[11.9, 0, 0], [0, 7.03, 0], [0, 0, 13.7]], "electronic_permittivity_tensor": [[7.14, 0, 0], [0, 5.51, 0], [0, 0, 7.76]], "born_charges_e": [{"site": "Ga", "mean": 2.41, "tensor": [[2.7, 0, 0], [0, 1.51, -0.03], [0, -0.23, 3.02]]}, {"site": "Al", "mean": 3.11, "tensor": [[3.61, 0, 0], [0, 2.25, 0.49], [0, 0, 3.47]]}, {"site": "Se1", "mean": -1.8, "tensor": [[-1.88, 0, 0], [0, -0.98, -0.31], [0, -0.41, -2.55]]}, {"site": "Se2", "mean": -2.03, "tensor": [[-1.93, 0, 0], [0, -1.9, -0.2], [0, -0.35, -2.24]]}, {"site": "Se3", "mean": -1.69, "tensor": [[-2.5, 0, 0], [0, -0.89, -0.09], [0, -0.14, -1.69]]}], "infrared_active_frequencies_cm-1": [53, 63, 90, 101, 105, 116, 127, 137, 148, 183, 192, 197, 222, 230, 239, 253, 278, 284, 292, 296, 333, 339], "permittivity_that_each_adds": [0.0, 0.0, 0.06, 0.01, 0.0, 0.0, 0.09, 0.0, 0.03, 0.0, 0.28, 0.01, 0.99, 0.0, 0.42, 0.46, 0.09, 1.03, 0.12, 0.36, 0.03, 0.08], "other_optical_frequencies_cm-1": [49, 91, 121, 239, 268], "highest_polar_longitudinal_frequency_cm-1": 352}, "ground_state": {"method": "r²SCAN+rVV10", "program": "dft", "energy_above_hull_meV_per_atom": 15, "magnetic_order": "none"}, "notes_on_the_results": {"notes": ["Light that passes straight through the layers has indices of 2.673 and 2.786, which differ by 0.114.", "For a field straight across the layers the static permittivity is 7.03. Of the 4.07 that the ions add to the mean permittivity, 1.03 comes from the vibration at 284 cm⁻¹ (kinetic energy 83% Al and 17% Se), 0.99 from that at 222 cm⁻¹ (45% Al, 38% Se and 16% Ga) and 0.46 from that at 253 cm⁻¹ (45% Se, 27% Ga and 27% Al). The lowest vibration that adds 0.1 or more is at 192 cm⁻¹ (86% Se and 13% Al), and adds 0.28. The polar vibrations' mean frequency, weighted by what each adds and taken over inverse squares, is 239 cm⁻¹. That leaves out those under 127 cm⁻¹, which together add only 0.07.", "The lowest optical vibration's kinetic energy is 60% Se and 32% Ga, and the highest one's 76% Al and 15% Se."]}, "run_times": {"this_property": ["r²SCAN+rVV10 finite-difference Γ-point phonons with their ground state (10 atoms, 60 k-points): 1.8 min on 16 vCPUs (Intel Xeon).", "r²SCAN DFPT permittivity and Born charges with their ground state (10 atoms, 60 k-points, further k-points of its own for the field's response): 19 s on 16 vCPUs (AMD EPYC).", "Together these used 34 vCPU-minutes."]}}